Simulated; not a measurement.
{"reaction": "SbH2(iBu) → SbH + isobutane", "what": "Reductive elimination of H–iBu from dihydrido(isobutyl)antimony, in the gas", "ligands": {"iBu": "isobutyl"}, "about": "Each species is calculated as one uncharged molecule in vacuum, in its lowest form found, whatever its form in a real solid, liquid or vapour. Molecules are chosen to fill series, and some have never been made.", "series": ["Reductive elimination of H–iBu from MH2(iBu), in the gas", "Reductive elimination of H–X from SbH2X, in the gas"], "method": {"program": "The DFT code, in Gaussian basis sets, with all electrons and scalar relativity (X2C).", "structures": "Shapes, conformers and spins were searched with the learned potential OrbMol-v2. The lowest few of each spin were then relaxed in PBE0-D3(BJ), which also gave the harmonic vibrations. That used x2c-TZVPPall on C and H, and the energies' basis on other atoms.", "energies": "Single points on those structures, each with a search for lower electronic states, in x2c-TZVPPall (quadruple zeta from K on) with added diffuse functions, and with no counterpoise correction. Open shells are unrestricted, and so is a singlet where that lowers it. Each species has the spin that is lowest in ωB97M-V, which is the main method. ωB97M(2) is a double hybrid.", "CCSD(T)": "On restricted Hartree–Fock orbitals, in x2c-TZVPPall, plus MP2's change on going to x2c-QZVPPall with added diffuse functions. Hf to Hg instead have cc-pwCVTZ-PP and cc-pwCVQZ-PP, with core potentials. The valence is correlated, with any shells just under it, and the rest is frozen. It isn't extrapolated to a complete basis.", "thermal_terms": "An ideal gas at 1 bar, of rigid rotors with PBE0-D3(BJ)'s unscaled harmonic vibrations. The entropy of modes under about 100 cm⁻¹ is damped by Grimme's formula. Only one conformer counts, so entropies and free energies of floppy molecules are rough. All the methods share these terms, and the spin–orbit shift.", "charges_and_bond_orders": "Intrinsic charges and spin populations come from the DFT code's own form of intrinsic atomic orbitals, and bond orders are Wiberg–Mayer indices in similar orbitals.", "spin_orbit_coupling": "Its shift is that of self-consistent two-component PBE0, in a triple-zeta basis with spin–orbit core potentials on heavy atoms. A light degenerate radical has its first-order lowering instead, and a free F, Cl or Br atom has its hydride's shift plus that lowering (an atom's from the DFT code's built-in PBE atom)."}, "check_against_measurements": "This reaction counts as unchecked, as the check had too few cases like it. On 16 measured enthalpies of reductive elimination (of H2, CH4, SiH4 or a halogen, mostly from groups 13 and 14), ωB97M-V is off by a mean of 11 kJ/mol (3.7%), and passes the marks that were set beforehand.", "check_of_the_search": "Of 139 random reactions that were searched again, with 2.5 times the effort and other random starts, 0 of 263 species and 2 of 32 saddles came out over 4 kJ/mol lower. The largest fall in a barrier was 41 kJ/mol (13%). The reaction enthalpies moved by a mean of 0.1 kJ/mol (0.04%). That leaves out 1 whose repeat hadn't ended.", "products_less_reactants": {"enthalpy_at_298_K_kJ_per_mol": {"ωB97M-V": 61.2, "PBE0-D3(BJ)": 66.0, "r²SCAN-D4": 58.7, "ωB97M(2)": 67.0, "CCSD(T)": 62.8}, "agreement": "The 5 values agree on its sign. They span 8 kJ/mol, or 14% of ωB97M-V's.", "its_parts_kJ_per_mol": {"ωB97M-V electronic energy": 59.9, "spin–orbit shift": -4.2, "PBE0-D3(BJ) zero-point energy": 1.9, "heating to 298 K": 3.6}, "PBE0-D3(BJ)_entropy_at_298_K_J_per_mol_K": 129, "ωB97M-V_Gibbs_energy_at_1_bar_kJ_per_mol": {"298 K": 23, "500 K": -4, "700 K": -31}, "D3(BJ)_dispersion's_part_of_PBE0's_value_kJ_per_mol": 11.6}, "barrier": {"path": "One step, in the reactant's spin, in which a hydrogen moves from the centre to the ligand, which leaves. No other mechanism was searched, and one may be faster. No saddle in the product's spin was searched, nor the crossing to it, so the real rate may be higher or lower by powers of ten.", "search": "It's the lowest found in 24 tries with the learned potential OrbMol-v2, refined in PBE0-D3(BJ). Only the potential's own saddle, which lies close by, was followed downhill to both sides.", "check_against_measurements": "This reaction counts as unchecked, as the check had too few cases like it. A check on 9 measured activation energies (of β-hydride elimination from alkyls of B, Al and Ga, and of the decay of SiH4, Si2H6 and GeH4) missed its marks, as only 5 gave a saddle in PBE0. With ωB97M-V added for such saddles, 9 of the same cases give one, and ωB97M-V is off by a mean of 10 kJ/mol (6.3%), and most on Si2H6, whose saddle lies under its products. Its changes between like molecules are 83% off, and too few are clear for a verdict.", "notes": ["The saddle is a singlet, and leads to products of that spin or to their complex. Reaching the triplet product needs a change of spin, and a saddle in that spin may lie lower."], "from_the_separate_reactants_to_the_saddle_without_tunnelling": {"enthalpy_at_298_K_kJ_per_mol": {"ωB97M-V": 178.4, "PBE0-D3(BJ)": 171.7, "r²SCAN-D4": 168.2, "ωB97M(2)": 178.4, "CCSD(T)": 176.0}, "agreement": "The 5 values agree on its sign. They span 10 kJ/mol, or 6% of ωB97M-V's.", "its_parts_kJ_per_mol": {"ωB97M-V electronic energy": 184.2, "spin–orbit shift": -1.2, "PBE0-D3(BJ) zero-point energy": -4.4, "heating to 298 K": -0.2}, "PBE0-D3(BJ)_entropy_at_298_K_J_per_mol_K": 0, "ωB97M-V_Gibbs_energy_at_1_bar_kJ_per_mol": {"298 K": 178, "500 K": 179, "700 K": 179}, "D3(BJ)_dispersion's_part_of_PBE0's_value_kJ_per_mol": -0.1}, "saddle_in_PBE0-D3(BJ)": {"imaginary_wavenumber_cm⁻¹": 1177, "breaking": [{"bond": "Sb–H", "length_Å": 1.764, "order": 0.64}, {"bond": "Sb–C", "length_Å": 2.449, "order": 0.68}], "forming": [{"bond": "C–H", "length_Å": 1.484, "order": 0.34}], "moving_hydrogen's_intrinsic_charge_e": 0.09, "centre's_intrinsic_charge_e": 0.02, "atoms_Å": "Sb 0.000 0.000 0.000; H 0.727 -1.448 -0.553; H 0.759 0.840 -1.352; C -1.055 2.941 -1.757; C -1.435 1.627 -2.422; C -1.819 1.853 -3.882; C -0.314 0.612 -2.351; H -1.864 3.668 -1.842; H -0.836 2.810 -0.694; H -0.167 3.372 -2.230; H -2.298 1.210 -1.894; H -2.109 0.920 -4.368; H -2.659 2.548 -3.956; H -0.982 2.280 -4.441; H -0.594 -0.390 -2.663; H 0.523 0.926 -2.988"}}, "rates": {"method": "Transition-state theory for this one path, with no tunnelling or recrossing. It's capped where the step or its reverse would outrun the collisions of hard spheres 5 Å across. No saddle in the product's spin was searched, nor the crossing to it, so the real rate may be higher or lower by powers of ten. It's the forward rate alone, in the high-pressure limit, so a small molecule at a reactor's pressure can be far slower, and a surface far faster. The rates aren't checked against measurements, and an error of 10 kJ/mol changes one 8-fold at 300 °C. The methods share their entropies, whose error can be tenfold too, and isn't in the spread.", "200 °C": {"log10_of_the_rate_per_s": {"ωB97M-V": -6.7, "PBE0-D3(BJ)": -6.0, "r²SCAN-D4": -5.6, "ωB97M(2)": -6.7, "CCSD(T)": -6.5}, "spread_across_methods_in_powers_of_ten": 1.1, "in_ωB97M-V": {"set_by": "the saddle", "ΔH_kJ_per_mol": 178, "log10_of_the_prefactor_of_exp(−ΔH/RT)_per_s": 12.9}}, "300 °C": {"log10_of_the_rate_per_s": {"ωB97M-V": -3.2, "PBE0-D3(BJ)": -2.6, "r²SCAN-D4": -2.3, "ωB97M(2)": -3.2, "CCSD(T)": -3.0}, "spread_across_methods_in_powers_of_ten": 0.9, "in_ωB97M-V": {"set_by": "the saddle", "ΔH_kJ_per_mol": 177, "log10_of_the_prefactor_of_exp(−ΔH/RT)_per_s": 12.9}}, "400 °C": {"log10_of_the_rate_per_s": {"ωB97M-V": -0.8, "PBE0-D3(BJ)": -0.2, "r²SCAN-D4": 0.0, "ωB97M(2)": -0.8, "CCSD(T)": -0.6}, "spread_across_methods_in_powers_of_ten": 0.8, "in_ωB97M-V": {"set_by": "the saddle", "ΔH_kJ_per_mol": 176, "log10_of_the_prefactor_of_exp(−ΔH/RT)_per_s": 12.9}}}, "species": [{"species": "SbH2(iBu)", "name": "dihydrido(isobutyl)antimony", "formula": "C4H11Sb", "spin": "singlet", "starts_relaxed": {"by the learned potential": 32, "by DFT, until clearly higher": 3}, "in_PBE0-D3(BJ)": {"bonds_to_the_centre": [{"ligand": "H", "count": 2, "distances_Å": {"Sb–H": 1.711}, "bond_order": 0.97, "relaxed_force_constant_N_per_m": 224, "ligand's_intrinsic_charge_e": -0.1}, {"ligand": "iBu", "count": 1, "distances_Å": {"Sb–C": 2.173}, "bond_order": 0.95, "relaxed_force_constant_N_per_m": 194, "ligand's_intrinsic_charge_e": -0.18}], "angles_degrees": {"C–Sb–H": [93, 95], "H–Sb–H": [91]}, "centre's_charge_e": {"intrinsic": 0.39, "Bader": 0.98}, "dipole_moment_D": 1.06, "highest_filled_level_eV": -6.89, "orbital_gap_eV": 6.41, "zero_point_energy_kJ_per_mol": 355.0, "entropy_at_298_K_J_per_mol_K": 375, "strongest_harmonic_infrared_bands_[cm⁻¹,km/mol]": [[833, 32], [1950, 350], [3035, 47], [3106, 44], [3119, 85]], "atoms_Å": "Sb 0.000 0.000 0.000; H 1.122 -1.193 -0.498; H 1.253 1.148 0.206; C -1.039 2.978 -1.479; C -1.525 1.690 -2.127; C -1.906 1.935 -3.582; C -0.483 0.583 -2.037; H -1.779 3.774 -1.580; H -0.837 2.850 -0.413; H -0.113 3.319 -1.951; H -2.425 1.360 -1.594; H -2.282 1.024 -4.053; H -2.679 2.702 -3.665; H -1.038 2.272 -4.154; H -0.843 -0.326 -2.523; H 0.442 0.879 -2.537"}}, {"species": "SbH", "name": "antimony monohydride", "formula": "HSb", "spin": "triplet", "⟨S²⟩_in_ωB97M-V": 2.005, "spins_tried": ["singlet", "triplet"], "starts_relaxed": {"by the learned potential": 18, "by DFT, until clearly higher": 2}, "in_PBE0-D3(BJ)": {"bonds_to_the_centre": [{"ligand": "H", "count": 1, "distances_Å": {"Sb–H": 1.716}, "bond_order": 0.99, "relaxed_force_constant_N_per_m": 221, "ligand's_intrinsic_charge_e": -0.08}], "centre's_charge_e": {"intrinsic": 0.08, "Bader": 0.33}, "centre's_intrinsic_spin_population": 2.05, "dipole_moment_D": 0.19, "highest_filled_level_eV": -6.46, "orbital_gap_eV": 3.59, "zero_point_energy_kJ_per_mol": 11.6, "entropy_at_298_K_J_per_mol_K": 212, "strongest_harmonic_infrared_bands_[cm⁻¹,km/mol]": [[1936, 176]], "atoms_Å": "Sb 0.000 0.000 0.000; H -1.532 -0.690 0.351"}}, {"species": "isobutane", "name": "isobutane", "formula": "C4H10", "smiles": "CC(C)C", "spin": "singlet"}], "run_times": ["search over shapes, conformers and spins, with the learned potential OrbMol-v2, 3 runs (2 to 16 atoms): 10 to 86 s each on 4 vCPUs (AMD EPYC).", "PBE0-D3(BJ) relaxations and vibrations, in the DFT code (16 atoms): 146 s on 8 vCPUs (AMD EPYC).", "single points in four functionals, with PBE0's charges and bond orders, in the DFT code, 2 runs (16 atoms): 86 to 119 s each on 8 vCPUs (AMD EPYC).", "PBE0-D3(BJ) relaxations and vibrations, in the DFT code, 2 runs (2 to 14 atoms): 30 to 44 s each on 4 vCPUs (AMD EPYC).", "single points in four functionals, with PBE0's charges and bond orders, in the DFT code, 2 runs (2 to 14 atoms): 19 to 52 s each on 4 vCPUs (AMD EPYC).", "PBE0 single points without and with spin–orbit coupling, in the DFT code, 4 runs (2 to 16 atoms): 6 to 18 s each on 4 vCPUs (AMD EPYC).", "CCSD(T) in a triple-zeta basis, and MP2 in a quadruple-zeta one, in the DFT code, 3 runs (14 to 16 atoms): 26 to 107 s each on 16 vCPUs (AMD EPYC).", "CCSD(T) in a triple-zeta basis, and MP2 in a quadruple-zeta one, in the DFT code (2 atoms): 8 s on 4 vCPUs (AMD EPYC).", "search for the saddle point, with the learned potential OrbMol-v2 (16 atoms): 296 s on 4 vCPUs (Intel Xeon).", "PBE0-D3(BJ) saddle search and vibrations, in the DFT code (16 atoms): 95 s on 8 vCPUs (AMD EPYC)."]}